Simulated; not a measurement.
{"formula": "CsGeB3O7", "space_group": "Pna2_1", "property": "relaxed structure and ground state", "method": {"name": "r²SCAN0", "program": "dft", "in_general": "The crystal is relaxed with density functional theory in a plane-wave PAW code, using r²SCAN0, a hybrid of r²SCAN with a quarter of exact exchange, with spin. DFT starts from a learned potential's guess (PET-MAD or PET-OMat) where that lies near the starting structure, and from the starting structure too where the guess goes far. A few collinear magnetic orders are tried wherever a moment survives, and the relaxation keeps the starting symmetry unless such an order lowers it. All this is at 0 K, for perfectly ordered crystals, without zero-point energy, spin–orbit coupling, a Hubbard U or long-range dispersion forces. Here r²SCAN relaxes each crystal first and searches its magnetic orders. r²SCAN0 then relaxes it again on a coarser k-mesh, and its energy is corrected to the usual mesh by the change that r²SCAN shows between the two. In HSE06, where we tested it, that leaves an error of about 2 meV per atom in an insulator, and up to 20 in a metal. Where both functionals give a crystal no moments and a gap of over 0.15 eV, and r²SCAN shows that the coarser mesh displaces its structure, that is corrected in the same way."}, "structure": {"cell": {"a": 9.536, "b": 9.84, "c": 6.99}, "sites": [["Cs", "4a", 0.0026, 0.173, 0], ["Ge", "4a", 0.228, 0.3891, 0.4871], ["B", "4a", 0.0413, 0.7173, 0.9531], ["B", "4a", 0.1527, 0.5638, 0.1907], ["B", "4a", 0.1736, 0.5094, 0.8601], ["O", "4a", 0.0755, 0.6731, 0.1471], ["O", "4a", 0.0931, 0.6158, 0.813], ["O", "4a", 0.1047, 0.8492, 0.915], ["O", "4a", 0.1092, 0.2643, 0.4318], ["O", "4a", 0.1872, 0.5443, 0.3781], ["O", "4a", 0.1999, 0.4768, 0.0505], ["O", "4a", 0.2355, 0.4237, 0.7324]], "relaxed_in": "r²SCAN0", "starting_structure": "a measured one from the Crystallography Open Database", "before_relaxation": {"space_group": "Pna2_1", "cell": {"a": 9.542, "b": 9.823, "c": 7.009}, "sites": [["Cs", "4a", 0.0035, 0.173, 0], ["Ge", "4a", 0.2301, 0.3904, 0.4883], ["B", "4a", 0.0394, 0.7178, 0.9548], ["B", "4a", 0.1524, 0.5646, 0.1914], ["B", "4a", 0.1749, 0.5109, 0.8611], ["O", "4a", 0.0742, 0.6744, 0.1482], ["O", "4a", 0.0919, 0.6163, 0.8131], ["O", "4a", 0.1014, 0.8522, 0.9145], ["O", "4a", 0.1125, 0.2635, 0.432], ["O", "4a", 0.1875, 0.5469, 0.3796], ["O", "4a", 0.2008, 0.4781, 0.0514], ["O", "4a", 0.2386, 0.4247, 0.7342]]}}, "values": {"volume_Å3_per_atom": 13.66, "density_g_per_cm3": 3.54, "formation_energy_eV_per_atom": -2.447, "band_gap_eV": 7.98, "least_direct_gap_eV": 7.98, "magnetic_order": "none"}, "measured": ["Measured at an unlisted temperature: a = 9.542 Å, b = 9.823 Å and c = 7.009 Å (Kong et al., Inorganic Chemistry, 2008; COD 4306484). The relaxed volume is 0.2% smaller. In the measured cell, the relaxed fractional coordinates put every atom within 0.05 Å of its measured place."], "notes_on_the_results": {"notes": ["Relaxed CsGeB₃O₇: space group Pna2_1, 48 atoms in the primitive cell, 13.66 Å³ per atom, 3.54 g/cm³", "Neighbours: Cs has 12 O at 2.99 to 3.86 Å and 1 Ge at 3.80 Å [2 more O at 4.20 to 4.22 Å]. Ge has 4 O (2 at 1.72 and 2 at 1.75 Å) [GeO₄ tetrahedron, angles 105 to 113°]. B1 has 4 O (1 at 1.45, 2 at 1.46 and 1 at 1.48 Å). B2 and B3 have 3 O at 1.34 to 1.39 Å. O1 and O2 have 2 B at 1.34 to 1.48 Å (124 to 125° apart) and 1 Cs at 2.99 to 3.15 Å. O3 and O5 have 1 B at 1.36 to 1.46 Å, 1 Ge at 1.72 to 1.75 Å (B–O–Ge 122 to 127°) and 2 Cs at 3.08 to 3.43 Å. O4 has 1 B at 1.45 Å, 1 Ge at 1.72 Å (B–O–Ge 123°) and 1 Cs at 3.31 Å. O6 has 2 B at 1.38 and 1.39 Å (119° apart) and 2 Cs at 3.26 and 3.55 Å. O7 has 1 B at 1.36 Å, 1 Ge at 1.75 Å (B–O–Ge 138°) and 3 Cs (1 at 3.30, 1 at 3.81 and 1 at 3.86 Å). The shortest Cs–B distance is 3.37 Å.", "Formation energy: −2.447 eV per atom, from bcc Cs (space group Im-3m), Ge (space group Fd-3m), α-rhombohedral B (space group R-3m) and O₂ molecules.", "Magnetism: no moments.", "r²SCAN had relaxed the crystal to 13.80 Å³ per atom.", "Band gap (r²SCAN0): 7.98 eV, direct, at Γ. On this structure r²SCAN's gap is 5.66 eV, and direct."]}, "run_times": {"this_calculation": ["The learned potential PET-MAD, first guess at the structure, which DFT may not use (48 atoms): 22 s on 4 vCPUs (AMD EPYC).", "r²SCAN single point, 3 runs (48 atoms): from 13 s (16 k-points, spin-polarised) to 33 s (72 k-points) on 16 vCPUs (AMD EPYC), summing to 76 s.", "r²SCAN single point (48 atoms, 8 k-points): 66 s on 4 vCPUs (Intel Xeon).", "r²SCAN relaxation (48 atoms, 16 k-points, 7 steps): 18 s on 16 vCPUs (AMD EPYC).", "r²SCAN0 relaxation (48 atoms, 8 k-points, 6 steps): 4.1 min on 16 vCPUs (Intel Xeon).", "r²SCAN single point with band energies, 2 runs (48 atoms, 16 k-points): 21 s (bands at 4 k-points) and 58 s (bands at 47 k-points) on 16 vCPUs.", "r²SCAN0 single point (48 atoms, 12 k-points): 45 s on 32 vCPUs (Intel Xeon).", "Together these used 2.4 vCPU-hours."]}}